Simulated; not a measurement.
{"formula": "P", "space_group": "Cmce", "property": "vacancy", "of": {"defect": "P vacancy", "charge": 0}, "method": {"name": "r²SCAN+rVV10 supercell, relaxed in a fixed cell", "program": "dft", "known_error": "In 25 pure metals the vacancy's energy was 0.3 eV from the measured one on average and up to 1.1 eV off; no alloy or metallic compound was checked, and of magnetic compounds only two oxides, whose O vacancies were 0.3 and 0.9 eV too high."}, "caution": "The crystal's structure or ground state is in some doubt; see the notes after the results.", "values": {"formation_energy_with_its_atom_put_in_its_element_eV": null, "element_as": null, "change_of_net_moment_muB": null}, "structure": {"cell": {"a": 3.302, "b": 10.695, "c": 4.467}, "sites": [["P", "8f", 0, 0.0991, 0.0851]], "relaxed_in": "r²SCAN+rVV10", "starting_structure": "a measured one from the Crystallography Open Database"}, "ground_state": {"method": "r²SCAN+rVV10", "program": "dft", "energy_above_hull_meV_per_atom": 0, "magnetic_order": "none"}, "notes_on_the_results": {"notes": ["Its energy isn't settled. The electrons or holes that it frees crowd the bands of so small a supercell, which can make its energy far too high. In a supercell of 48 atoms that repeats every 9.9 Å, the calculation gave 1.85 eV for the vacancy, against black P (space group Cmce; measured enthalpies start from red P or else from white P, which lies higher). A lone vacancy's energy in this crystal may be very different, so nothing here counts as a value. A learned potential (PET-OMat) gave DFT its first guess.", "The remaining notes are on the crystal's structure and ground state.", "The ground state's bands, in r²SCAN+rVV10, touch or overlap only slightly, and that functional can close a real gap."]}, "run_times": {"this_property": ["The learned potential PET-OMat, relaxations of a supercell with a vacancy (47 atoms, 1 defect position): 31 s on 16 vCPUs (AMD EPYC).", "r²SCAN+rVV10 relaxation in a fixed cell, 4 runs (16 k-points): from 3.1 min (48 atoms, 4 steps) to 7.5 min (47 atoms, 17 steps) on 16 vCPUs, summing to 17 min.", "r²SCAN+rVV10 single point, 2 runs (4 atoms): 4 s (192 k-points) and 9 s (1,728 k-points) on 4 vCPUs (AMD EPYC).", "r²SCAN+rVV10 single point, 2 runs (47 atoms): 38 s (16 k-points) and 67 s (144 k-points) on 16 vCPUs (AMD EPYC).", "Together these used 5.2 vCPU-hours.", "Its runs, timed or not, include those on the perfect crystal, but not any shared ones behind its element's energy."]}}